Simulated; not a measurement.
{"formula": "LaMo2SbO9", "space_group": "C2/c", "property": "surface energy and band edges", "of": {"face": "(1 0 -1)", "termination": "Sb, with half a plane of O at 0.23 Å, O at 0.64 Å, O at 0.92 Å, Mo at 1.53 Å, half a plane of O at 1.84 Å and MoO at 2.32 Å beneath it as cut"}, "method": {"name": "r²SCAN on a slab, with HSE06 for the band edges that are marked so", "program": "dft", "known_error": "In our tests on ten faces, ionisation energies were on average 0.4 eV off in HSE06 and 0.8 in r²SCAN, and up to 1.1 and 1.7 too low (MgO), and seven faces' affinities 0.3 and 0.4 eV off on average, and up to 0.9 and 1.2; the surface energy is untested."}, "notes": ["The band edges are the crystal's own, and leave out the face's states in the gap.", "The cut isn't flat, but goes round some atoms.", "The cut breaks 4.7 La–O (2.49 to 2.53 Å) and 4.7 Sb–O (1.99 to 2.32 Å) bonds per nm², for the two new faces together.", "The slab is bare and stoichiometric. A learned potential (PET-OMat) chose its cut and starting positions, from which r²SCAN relaxed it, with its middle held. A reconstruction may have been missed.", "The values leave out spin–orbit coupling.", "The remaining notes are on the crystal's structure and ground state.", "In a wide-gap oxide of Ti, V, Nb, Ta, Mo or W, the gap in r²SCAN is typically 0 to 15% below the measured edge of absorption, by our tests."], "values": {"surface_energy_J_per_m2": 0.38, "ionisation_energy_eV": 6.96, "electron_affinity_eV": 3.43, "ionisation_energy_hse06_eV": 7.43, "electron_affinity_hse06_eV": 3.11, "gap_at_face_eV": 3.41, "empty_surface_states_below_conduction_bottom_eV": 0.12, "tensile_surface_stress_averaged_over_directions_N_per_m": 0.3, "outer_atoms_move_out_from_slab_middle_A": {"Sb": -0.3}}, "structure": {"cell": {"a": 13.22, "b": 14.628, "c": 11.025, "beta": 123.44}, "sites": [["La", "4e", 0, 0.1233, 0.25], ["La", "4e", 0, 0.676, 0.25], ["Mo", "8f", 0.1553, 0.1054, 0.0285], ["Mo", "8f", 0.2487, 0.1861, 0.6981], ["Sb", "8f", 0.1337, 0.4872, 0.5378], ["O", "8f", 0.0179, 0.4439, 0.5985], ["O", "8f", 0.0776, 0.0192, 0.9018], ["O", "8f", 0.0879, 0.2105, 0.9456], ["O", "8f", 0.1256, 0.2623, 0.2847], ["O", "8f", 0.1444, 0.0862, 0.1792], ["O", "8f", 0.1431, 0.1588, 0.5165], ["O", "8f", 0.1824, 0.2634, 0.7563], ["O", "8f", 0.1915, 0.4083, 0.9286], ["O", "8f", 0.202, 0.4189, 0.1944]], "relaxed_in": "r²SCAN", "starting_structure": "a calculated one from the Materials Project", "slab": {"atoms": 156, "thickness_A": 15.7, "surface_cell": {"a": 11.65, "b": 14.63, "gamma": 90.0}}}, "ground_state": {"method": "r²SCAN", "program": "dft", "energy_above_hull_meV_per_atom": 0, "magnetic_order": "none"}, "run_times": {"this_property": ["The learned potential PET-OMat, first guess at the structure, which DFT may not use (52 atoms): 20 s on 4 vCPUs (AMD EPYC).", "The learned potential PET-OMat, screening and relaxations of candidate slabs, 4 runs: from 4.0 min (at most 128 atoms, 1 face) to 20 min (at most 128 atoms, 9 faces) on 16 vCPUs (AMD EPYC), summing to 48 min.", "r²SCAN relaxation in a fixed cell, 5 runs (4 k-points, cell with vacuum): from 83 s (104 atoms, 10 steps) to 4.1 min (156 atoms, 15 steps) on 16 vCPUs, summing to 12 min.", "r²SCAN relaxation in a fixed cell (104 atoms, 4 k-points, cell with vacuum, 8 steps): 6 s on one H100 GPU.", "r²SCAN single point, 5 runs: from 23 s (52 atoms, 16 k-points) to 4.5 min (104 atoms, 4 k-points, cell with vacuum) on 4 vCPUs (Intel Xeon), summing to 11 min.", "r²SCAN single point, 5 runs (cell with vacuum): from 28 s (104 atoms, 2 k-points) to 2.0 min (156 atoms, 9 k-points) on 16 vCPUs (AMD EPYC), summing to 6.0 min.", "r²SCAN single point (104 atoms, 9 k-points, cell with vacuum): 5 s on one H100 GPU.", "r²SCAN single point with band energies, 5 runs: from 10 s (52 atoms, 9 k-points, bands at 1 k-point) to 4.4 min (156 atoms, 9 k-points, bands at 14 k-points, cell with vacuum) on 16 vCPUs (AMD EPYC), summing to 12 min.", "HSE06 single point with band energies (52 atoms, 9 k-points, bands at 2 k-points): 44 s on 32 vCPUs (AMD EPYC).", "HSE06 single point, 2 runs (104 atoms, cell with vacuum): 3.5 min (2 k-points) and 5.3 min (4 k-points) on 16 vCPUs (AMD EPYC).", "Together these used 24 vCPU-hours and 11 s of an H100.", "These runs were for 3 cuts of its faces together."]}}